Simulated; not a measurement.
{"formula": "YSc2Cu2", "space_group": "Cmcm", "property": "Bader charges", "method": {"name": "r²SCAN, with Bader's analysis of the density", "program": "our DFT code", "known_error": "In our tests on over 100 crystals, our DFT code's and VASP's mean charges of an element differed by 0.01 e in the median, and by about 0.3 e at most, in perchlorates, where our DFT code's match a calculation with all the electrons."}, "notes": ["Sites are numbered by element in the order of the structure's list, and are given only where an element's atoms differ by 0.05 e or more.", "A Bader charge is not an oxidation state: in a salt it's usually smaller, and in an alloy it also counts how the atoms share the space.", "Our own script averages the atoms' charges, and gives any maximum of the density on a bond between two like atoms of a non-metal or metalloid to those atoms.", "Electrons between the atoms, as in an electride, count as an atom's unless the density has a maximum there."], "structure": {"cell": {"a": 3.341, "b": 24.744, "c": 4.84}, "sites": [["Y", "4c", 0, 0.1409, 0.25], ["Sc", "4c", 0, 0.7699, 0.25], ["Sc", "4c", 0, 0.9541, 0.25], ["Cu", "4c", 0, 0.3597, 0.25], ["Cu", "4c", 0, 0.5406, 0.25]], "relaxed_in": "r²SCAN", "starting_structure": "a calculated one from the Alexandria database"}, "values": {"mean_charges_e": {"Y": 1.39, "Sc": 1.1, "Cu": -1.67}, "charges_of_unlike_sites_e": {"Sc1": 0.7, "Sc2": 1.49, "Cu1": -1.89, "Cu2": -1.46}, "mean_basin_volumes_Å3": {"Y": 17.5, "Sc": 15.1, "Cu": 25.2}, "electrons_outside_the_atoms_per_formula_unit": 0.24}, "ground_state": {"method": "r²SCAN", "program": "our DFT code", "energy_above_hull_meV_per_atom": 62, "magnetic_order": "none"}, "notes_on_the_results": {"notes": ["The density has maxima away from the nuclei, whose 0.24 electrons per formula unit belong to no atom."]}, "run_times": {"this_property": ["Our DFT code, r²SCAN single point with Bader charges (10 atoms, 450 k-points): 49 s on 4 vCPUs (AMD EPYC)."]}}